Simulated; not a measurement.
{"formula": "Hf3CrCo8", "space_group": "R3m", "property": "orbital make-up of the electronic states", "method": {"name": "r²SCAN, with Löwdin's projections of the states", "program": "our DFT code", "known_error": "In our tests on 61 crystals, our DFT code and VASP agreed within 0.05 eV on a centre and 1 point on a share nine times in ten, but another choice of orbitals often changes a share by 10 to 60% of itself, and typically moves a centre by 0.1 eV, or by 0.3 for an early metal's d and 0.7 for a metal's p."}, "notes": ["Our DFT code projects the states on free atoms' orbitals, made orthogonal by Löwdin's method, and our own script averages over energy, so counts and shares are approximate.", "A shell's centre is the mean energy of the middle 80% of its filled states, over all its element's atoms, and its marks are the means around their 10% and 90% points. Its count includes its share of the bonds, so a formally empty shell has one too.", "Energies are from the Fermi level, and states are counted down to −12 eV, or −17 for Hf 5d and Cr 3d. A shell may have gaps between its marks, so its centre is a mean and needn't be a level. Weight in a distant band can pull a mark far out, and the centre too.", "Densities of states are of both spins, and are converged to about 5%, except beside narrow peaks and in dips. Those at the Fermi level are averaged over about 0.1 eV, so beside a steep edge they take in its tail.", "The rest of the states lies in shells that aren't named, such as most elements' outer s, or in no orbital, as between the atoms. Most metals' empty p shells aren't projected on, so their neighbours' counts and shares take in part of that weight.", "These states are calculated without spin–orbit coupling, which would split Hf 5d.", "The remaining notes are on the crystal's structure and ground state.", "r²SCAN puts the magnetic metals Cr, Fe and Co too low in energy beside many of their compounds, so one that has been made can seem unstable, most of all where that element is among its competing phases.", "r²SCAN can give a metal moments that are too large, or that the real one lacks, and can choose the wrong order."], "values": {"filled_shells": {"Hf 5d": {"electrons_per_atom": 3.2, "centre_eV": -2.74, "lower_mark_eV": -5.0, "upper_mark_eV": -0.7}, "Cr 3d": {"electrons_per_atom": 5.1, "centre_eV": -1.59, "lower_mark_eV": -3.9, "upper_mark_eV": -0.5}, "Co 3d": {"electrons_per_atom": 7.8, "centre_eV": -2.54, "lower_mark_eV": -4.3, "upper_mark_eV": -0.8}}, "states_at_the_fermi_level_per_eV_per_atom": 0.96, "mean_states_per_eV_per_atom_in_ranges_from_the_fermi_level": {"−1.5 to 0 eV": 1.08, "−0.3 to 0 eV": 1.11, "0 to 0.3 eV": 0.7, "0 to 1.5 eV": 0.96}, "shares_at_the_fermi_level_percent": {"Co 3d": 72, "Hf 5d": 13, "Cr 3d": 4, "the rest": 10}, "states_at_the_fermi_level_per_eV_per_atom_of_its_element": {"Hf 5d": 0.52, "Cr 3d": 0.48, "Co 3d": 1.04}}, "structure": {"cell": {"a": 4.828, "c": 23.691}, "sites": [["Hf", "3a", 0, 0, 0], ["Hf", "3a", 0, 0, 0.1289], ["Hf", "3a", 0, 0, 0.5117], ["Cr", "3a", 0, 0, 0.6322], ["Co", "3a", 0, 0, 0.3173], ["Co", "3a", 0, 0, 0.817], ["Co", "9b", 0.1668, 0.8332, 0.4007], ["Co", "9b", 0.1667, 0.8333, 0.9007]], "relaxed_in": "r²SCAN", "starting_structure": "a calculated one from the Alexandria database"}, "ground_state": {"method": "r²SCAN", "program": "our DFT code", "energy_above_hull_meV_per_atom": 31, "magnetic_order": "ferromagnetic"}, "notes_on_the_results": {"notes": ["Within 1.5 eV of the Fermi level the density of states, per eV and atom and averaged over about 0.1 eV, is highest (1.48) at +0.85 eV. It stays above half of that from +0.48 to +1.23 eV. Within 1.5 eV of the Fermi level it is lowest (0.47) at +0.30 eV."]}, "run_times": {"this_property": ["Our DFT code, r²SCAN single point with density of states (12 atoms, 9×9×9 k-mesh, 16×16×16 k-mesh for the density of states, spin-polarised): 8.0 min on 16 vCPUs (Intel Xeon)."]}}